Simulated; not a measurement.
{"formula": "NbCrCo", "space_group": "Amm2", "property": "electric field gradients and quadrupole couplings", "method": {"name": "r²SCAN", "program": "dft", "known_error": "In our tests on 74 crystals, none a known magnet or with a U, 83 quadrupole couplings lay typically 10% from the measured ones, but small ones can be far off, and in four salts with nearly degenerate d orbitals Fe's Mössbauer splittings were mostly 1.6 to 3 times too large."}, "notes": ["The gradients are for atoms at rest. Vzz is the tensor's principal value of largest size. A coupling is the size of eQVzz/h, for the isotope's tabulated quadrupole moment Q (Stone, IAEA, INDC(NDS)-0833, 2021). A site's number counts its element's sites in the structure's order.", "The gradients are those of the magnetic state, whose order, uneven filling of the orbitals or slight distortion can give a site a gradient or an asymmetry that the structure's symmetry forbids. Where it makes a site's atoms differ, the largest is given. An NQR line leaves out the hyperfine field of that order, which would split it.", "The remaining notes are on the crystal's structure and ground state.", "r²SCAN puts the magnetic metals Cr, Fe and Co too low in energy beside many of their compounds, so one that has been made can seem unstable, most of all where that element is among its competing phases.", "r²SCAN can give a metal moments that are too large, or that the real one lacks, and can choose the wrong order."], "caution": "The crystal's structure or ground state is in some doubt; see the notes after the results.", "values": {"sites": {"Nb1": {"Vzz_1e21_V_per_m2": -1.07, "asymmetry": 0.27, "Vzz_axis": "at 74° to its shortest bond (to Co)", "isotope": "93Nb", "quadrupole_coupling_size_MHz": 8.25, "highest_NQR_line_MHz": 1.37}, "Nb2": {"Vzz_1e21_V_per_m2": -0.48, "asymmetry": 0.79, "Vzz_axis": "along b", "isotope": "93Nb", "quadrupole_coupling_size_MHz": 3.73, "highest_NQR_line_MHz": 0.589}, "Cr1": {"Vzz_1e21_V_per_m2": -0.36, "asymmetry": 0.8, "isotope": "53Cr", "quadrupole_coupling_size_MHz": 1.32, "highest_NQR_line_MHz": 0.727}, "Cr2": {"Vzz_1e21_V_per_m2": -2.0, "asymmetry": 0.25, "isotope": "53Cr", "quadrupole_coupling_size_MHz": 7.24, "highest_NQR_line_MHz": 3.66}, "Cr3": {"Vzz_1e21_V_per_m2": 0.87, "asymmetry": 0.42, "isotope": "53Cr", "quadrupole_coupling_size_MHz": 3.15, "highest_NQR_line_MHz": 1.62}, "Co1": {"Vzz_1e21_V_per_m2": -3.41, "asymmetry": 0.07, "isotope": "59Co", "quadrupole_coupling_size_MHz": 34.6, "highest_NQR_line_MHz": 7.42}, "Co2": {"Vzz_1e21_V_per_m2": -4.86, "asymmetry": 0.39, "isotope": "59Co", "quadrupole_coupling_size_MHz": 49.4, "highest_NQR_line_MHz": 10.4}}}, "structure": {"cell": {"a": 7.981, "b": 4.808, "c": 8.348}, "sites": [["Nb", "4c", 0.191, 0, 0], ["Nb", "4c", 0.3155, 0, 0.332], ["Cr", "2a", 0, 0, 0.4953], ["Cr", "2b", 0.5, 0, 0.8294], ["Cr", "4d", 0, 0.244, 0.2509], ["Co", "4c", 0.2502, 0, 0.6645], ["Co", "4e", 0.5, 0.246, 0.0797]], "relaxed_in": "r²SCAN", "starting_structure": "a calculated one, made by putting other elements into a structure from the Materials Project or the Crystallography Open Database and relaxing it with the learned potential PET-OMat"}, "ground_state": {"method": "r²SCAN", "program": "dft", "energy_above_hull_meV_per_atom": 121, "magnetic_order": "ferromagnetic", "kind_of_order_is_decided_in_this_method": false}, "notes_on_the_results": {"notes": ["By Löwdin's projections, Nb1's d orbitals hold 4.34 electrons, and dxy + dx²−y² − (dxz + dyz)/2 − dz² is −0.02, with z along the axis of Vzz; Nb2's d orbitals hold 4.37 electrons, and dxy + dx²−y² − (dxz + dyz)/2 − dz² is 0.00, with z along the axis of Vzz. These counts move charge from anions to cations, so they compare only between sites with like neighbours, and to about 0.03 electron. A positive imbalance makes Vzz more positive, but uneven p orbitals, which aren't counted, often outweigh it.", "At Cr1, Cr2, Cr3, Co1 and Co2, a coarser mesh of k-points may change the gradient by up to a quarter, or by 0.04 × 10²¹ V/m² where it is small.", "The remaining notes are on the crystal's structure and ground state.", "The magnetic order is undecided, since the lowest states are too close to rank with confidence."]}, "run_times": {"this_property": ["r²SCAN single point with electric field gradients, 2 runs (12 atoms, spin-polarised): 2.1 min (600 k-points) and 3.8 min (1,200 k-points) on 16 vCPUs (AMD EPYC).", "r²SCAN single point (12 atoms, 600 k-points, spin-polarised): 2.5 min on 16 vCPUs (AMD EPYC).", "Together these used 2.2 vCPU-hours."]}}